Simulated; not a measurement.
{"step": "HCOOH* → HCO* + OH*", "covered_by": "CO*, 8 in the cell, or 7.8 a nm²", "face": "Ir(111)", "about": "Part of a network of reactions for the thermal atomic layer deposition of Ir on itself. The slab was cut from the crystal at rev-vdW-DF2's lattice (a = 3.859 Å), and is 11.1 Å thick, with its lowest 67% of atoms held. In rev-vdW-DF2's tests of this slab with Cl, CO and an adatom, a finer k-mesh than the energies' moved an energy of adsorption by up to 0.02 eV (1.0%), a wider cell (where the site was the same) by 0.05 eV (2.3%), and more held layers by 0.06 eV (2.9%), where the percentages are of those energies' mean size.", "method": "Plane-wave PAW DFT in our DFT code. rev-vdW-DF2 made the structures and vibrations, from starts that learned potentials proposed, and r²SCAN+rVV10, optB88-vdW and RPBE are single points on those structures. optB88-vdW is close kin to rev-vdW-DF2, so their agreement shows little. RPBE has no dispersion, so it binds large fragments too weakly, to the slab and to each other. A star marks what is adsorbed. Energies are electronic, with no zero-point energy unless they say so. PET-MAD ran with D3 dispersion. The slab is Ir96, with its lowest 64 atoms held, in a cell of 1.03 nm² by 27.5 Å, with a dipole correction. Its k-mesh is 2×2 shifted for structures and 3×3 shifted for energies, which are extrapolated from a Gaussian smearing of 0.2 eV. Each energy had a search for lower electronic states. rev-vdW-DF2's also tested for a magnet, and the other methods have spin only where it found one. In a bond or a structure the slab's atoms are marked (s) and the layer's (l), and z is from the slab's highest atom under the layer alone. Atoms count as bonded within 1.22 times the sum of their covalent radii plus 0.1 Å, and hollows of different stacking aren't told apart. Wavenumbers are with the slab held still, so by the reduced mass the stretch of a bond to one of its atoms is too low, by up to about half where that atom is much the lighter. The layer is held still too, so the stretch of a heavy atom's bond to one of its light atoms can be several times too low. The layer's copies are spectators, and whatever the equation names is added to them. Every structure has that same count, which stay whole on the slab but are arranged anew, and its energy is taken against the layer alone, as its own search arranged it, which needn't be the lowest way. What is added can squeeze the spectators into the rest of a small cell, which can cost more than on a wide face at this coverage. Only a metal atom that is added, bare or in a complex, may bond to spectators, and not if one of its ligands is their like. Any other bond to one counts as another species, and so as another step. Whether such a layer would form, or last at a process's temperature, isn't tested here. Each reactant and product is at its lowest found, in a cell of its own with the whole layer.", "the_layer_alone_in_rev-vdW-DF2": {"copies_by_their_bonds": {"C to 1 Ir": 8}}, "search": "The learned potential PET-MAD began 18 scans and 40 guesses with the bonds half made, tried tops in 64 further arrangements of the spectators, and refined the lowest. DFT tried 3 of its lowest paths, and a lower one may exist. Moves between sites, of the spectators too, are taken to be faster than the step.", "known_errors": ["Against 15 barriers of small molecules on Ru, Rh, Ir and NiAl, derived from measurements (three are those of functionals that match molecular beams, one of them RPBE), the mean absolute error was 0.41 eV (46% of the mean size) in rev-vdW-DF2, 0.50 (55%) in r²SCAN+rVV10, 0.35 (39%) in optB88-vdW and 0.16 (18%) in RPBE. On average rev-vdW-DF2 put the 7 from the gas 0.56 eV (77%) too low, the 5 splittings on the surface 0.29 eV (31%) too low and the 3 recombinations 0.28 eV (22%) too high. In rev-vdW-DF2, 29 differences between them of over 0.2 eV (0.87 on average) were 58% off, and 86% had the right sign. So rev-vdW-DF2 missed our pass mark (0.2 eV and 25%, with differences under 50% off and 85% right in sign). RPBE met it. Trends between faces are barely tested. No measured case had a halogen, a precursor or a large ligand, or was on Mo or a silicide.", "That check is of clean faces. Among spectators only two values were checked, water's binding among O on Ru and CO's barrier to burning among O on Rh (with 0.44 of a layer, against the measured 0.5), and the mean absolute error was 0.18 eV (20% of the mean size) in rev-vdW-DF2, 0.33 (37%) in r²SCAN+rVV10, 0.18 (21%) in optB88-vdW and 0.27 (30%) in RPBE. These are too few for a pass.", "A lower arrangement may exist. A fragment that is no step's reactant has seldom had such a start.", "Of 161 random states and tops on covered faces, a search twice as long from another seed found one lower by over 0.1 eV for 29 (18%), by 1.12 eV at most, and only a higher one for 25. It found one for 1 of the 2 that had none.", "In 14 random cases with no spin in the narrower cells, VASP's r²SCAN+rVV10 gave the saddles' heights over their two ends within 0.008 eV of this program's on average (1.0% of their mean size), and 0.04 eV at worst."], "outcome": "The top is a saddle that was converged on DFT's forces, with a negative curvature along its mode. DFT relaxations from its two sides gave the structures before and after it. Those could stop at 0.05 eV/Å, so either may be a shelf and no true minimum.", "top_above_the_reactants_eV": {"covered": {"rev-vdW-DF2": 0.66, "r²SCAN+rVV10": 0.58, "optB88-vdW": 0.7, "RPBE": 0.98, "range": "0.40 eV, 55% of their mean size (0.12 eV without RPBE)"}, "clean": {"rev-vdW-DF2": 0.39, "r²SCAN+rVV10": 0.32, "optB88-vdW": 0.39, "RPBE": 0.68}}, "top_above_the_free_molecule_eV": {"covered": {"rev-vdW-DF2": 0.16, "r²SCAN+rVV10": -0.21, "optB88-vdW": 0.14, "RPBE": 1.66, "range": "1.87 eV, 345% of their mean size (0.37 eV without RPBE)", "signs": "differ"}, "clean": {"rev-vdW-DF2": -0.35, "r²SCAN+rVV10": -0.65, "optB88-vdW": -0.37, "RPBE": 0.62}}, "top_above_the_products_eV": {"covered": {"rev-vdW-DF2": 0.2, "r²SCAN+rVV10": 0.21, "optB88-vdW": 0.23, "RPBE": 0.27, "range": "0.07 eV, 31% of their mean size (0.03 eV without RPBE)"}, "clean": {"rev-vdW-DF2": 0.27, "r²SCAN+rVV10": 0.32, "optB88-vdW": 0.27, "RPBE": 0.3}}, "reaction_energy_eV": {"covered": {"rev-vdW-DF2": 0.46, "r²SCAN+rVV10": 0.38, "optB88-vdW": 0.47, "RPBE": 0.71, "range": "0.33 eV, 65% of their mean size (0.09 eV without RPBE)", "signs": "agree"}, "clean": {"rev-vdW-DF2": 0.11, "r²SCAN+rVV10": 0.0, "optB88-vdW": 0.12, "RPBE": 0.38}}, "rise_of_the_top_from_the_clean_face_eV": {"rev-vdW-DF2": 0.51, "r²SCAN+rVV10": 0.43, "optB88-vdW": 0.51, "RPBE": 1.04, "range": "0.61 eV, 98% of their mean size (0.08 eV without RPBE)", "signs": "agree"}, "rates": {"about": "By transition-state theory, at kT/h over the highest in free energy of the top and the two sides, with no tunnelling, diffusion or count of equivalent paths. Where two fragments meet, a constant is per site, and is to be multiplied by both coverages. The adsorbate's atoms vibrate harmonically on a rigid slab, with imaginary modes and those under 50 cm⁻¹ raised to that, which understates the entropy of what is loosely bound. They leave out the layer's own vibrations and the entropy of its arrangements.", "°C": [200, 300, 400], "forward": {"rev-vdW-DF2_zero_point_change_to_the_top_eV": -0.05, "rev-vdW-DF2_prefactor_over_the_top_at_300_°C_per_s": "7.9e+11", "log10_rate_constant_per_s": {"rev-vdW-DF2": [5.3, 6.5, 7.3], "r²SCAN+rVV10": [6.1, 7.2, 7.9], "optB88-vdW": [4.9, 6.1, 7.0], "RPBE": [1.9, 3.7, 4.9], "range": [4.2, 3.5, 3.0], "range_without_RPBE": [1.2, 1.1, 0.9]}}, "backward": {"rev-vdW-DF2_zero_point_change_to_the_top_eV": 0.02, "rev-vdW-DF2_prefactor_over_the_top_at_300_°C_per_s": "1.6e+12", "log10_rate_constant_per_s": {"rev-vdW-DF2": [9.9, 10.3, 10.6], "r²SCAN+rVV10": [9.8, 10.2, 10.5], "optB88-vdW": [9.6, 10.0, 10.3], "RPBE": [9.2, 9.7, 10.1], "range": [0.7, 0.6, 0.5], "range_without_RPBE": [0.3, 0.3, 0.3]}}, "from_the_gas": {"about": "Of an ideal gas that is trapped at every collision, and then either leaves or takes this step, on 15 sites a nm². It assumes a free way to where the path begins, which may be a ready hole in the layer, so the real chance may be orders of magnitude lower.", "collisions_per_site_and_s_at_10_Pa": [12000.0, 11000.0, 10000.0], "log10_chance_per_collision_if_the_way_in_is_free": {"rev-vdW-DF2": [-6.9, -6.6, -6.3], "r²SCAN+rVV10": [-3.0, -3.3, -3.5], "optB88-vdW": [-6.8, -6.5, -6.2], "RPBE": [-23.0, -19.8, -17.5], "range": [20.0, 16.5, 14.0], "range_without_RPBE": [3.9, 3.3, 2.8]}}}, "in_rev-vdW-DF2": {"apart": {"HCOOH*": "O to 1 Ir", "HCO*": "C to 1 Ir; O to 1 Ir", "OH*": "O to 1 Ir"}, "along_the_path": {"before": {"eV_against_the_top_on_the_structures_mesh": -0.2, "parting_C2–O4_Å": 1.51, "bonded": "O to 1 Ir (×2); C to 1 Ir"}, "top": {"eV_against_the_top_on_the_structures_mesh": 0.0, "parting_C2–O4_Å": 2.06, "bonded": "O to 1 Ir (×2); C to 1 Ir"}, "after": {"eV_against_the_top_on_the_structures_mesh": -0.03, "parting_C2–O4_Å": 2.45, "bonded": "O to 1 Ir (×2); C to 1 Ir"}}, "at_the_top": {"bonds_to_the_slab_Å": {"O1–Ir(s)": [2.14], "C2–Ir(s)": [2.02], "O4–Ir(s)": [2.06]}, "own_bonds_Å": {"O1–C2": 1.27, "C2–H3": 1.1, "O4–H5": 0.98}, "bader_charge_e": -0.59, "bader_charges_e": {"O1": -1.04, "C2": 0.73, "H3": 0.11, "O4": -0.94, "H5": 0.54}, "work_function_eV": {"the_layer_alone": 6.23, "with_it": 6.06}, "wavenumbers_cm-1": "181i 188 238 246 376 403 437 586 621 849 890 1194 1314 2950 3620", "to_the_nearest_spectators_Å": ["H5–C(l) 2.44", "O4–C(l) 2.64", "O1–C(l) 2.89"], "structure_Å": "O1 0.00 0.00 1.83; C2 -1.24 0.30 1.74; H3 -1.83 0.31 2.67; O4 -1.00 2.35 1.83; H5 -0.13 2.35 2.28; Ir(s) 0.62 0.11 -0.22; Ir(s) -2.05 0.17 -0.11; Ir(s) -0.77 2.52 -0.21; C(l) 2.24 2.13 1.77; C(l) -3.56 2.98 1.76; C(l) 1.63 -2.39 1.80"}}, "notes": ["In RPBE the reactant lies above the free molecule at this structure, so barriers and rates from that state mean little there."], "doubts": ["The barrier to getting through the layer from the gas has no estimate here, and may be what limits this step."], "run_times": ["a search for a fragment's layers with the learned potential PET-MAD (136 atoms): 3,047 s on 16 vCPUs (AMD EPYC).", "anneals by molecular dynamics, and relaxations with a learned potential, and not DFT (112 atoms): 83 s on one shared H100.", "relaxations with a learned potential, and not DFT (112 atoms): 2 s on one shared H100.", "rev-vdW-DF2 relaxation of a slab in our DFT code, 5 runs (112 atoms): 79 to 276 s each on 16 vCPUs (AMD EPYC, Intel Xeon).", "rev-vdW-DF2 single point on a slab in our DFT code, with a search for lower electronic states, 3 runs (112 to 117 atoms): 47 to 1,222 s each on 16 vCPUs (AMD EPYC, Intel Xeon).", "a search for a fragment's poses with the learned potential PET-MAD (101 atoms): 772 s on 16 vCPUs (AMD EPYC).", "a search for a step's saddles with the learned potential PET-MAD, 2 runs (101 to 117 atoms): 1,410 to 2,242 s each on 16 vCPUs (AMD EPYC).", "a search for a fragment's poses among spectators with the learned potential PET-MAD (117 atoms): 414 s on 16 vCPUs (Intel Xeon).", "rev-vdW-DF2 search for a saddle and its ends in our DFT code, with the learned potential PET-MAD choosing the steps (117 atoms): 1,360 s on 16 vCPUs (Intel Xeon).", "r²SCAN+rVV10 single point on a slab in our DFT code, with a search for lower electronic states, 2 runs (112 to 117 atoms): 294 to 358 s each on 16 vCPUs (AMD EPYC).", "optB88-vdW single point on a slab in our DFT code, with a search for lower electronic states, 2 runs (112 to 117 atoms): 72 to 119 s each on 16 vCPUs (AMD EPYC).", "RPBE single point on a slab in our DFT code, with a search for lower electronic states, 2 runs (112 to 117 atoms): 49 to 66 s each on 16 vCPUs (AMD EPYC).", "rev-vdW-DF2 force constants of an adsorbate by finite differences in our DFT code (117 atoms): 1,580 s on 16 vCPUs (Intel Xeon)."]}